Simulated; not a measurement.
{"formula": "NiH6I2", "space_group": "C2/m", "property": "relaxed structure and formation energy", "method": {"name": "r²SCAN+rVV10", "program": "dft", "known_error": "On molecular and organic crystals with hydrogen in our tests, none with a Hubbard U, it put 14 formation energies 0.1 eV per atom below their measured enthalpies, and made volumes 5% too small, on average. Its competing phases and elements may have used any of our builds. Put on one zero, their energies agreed within 0.13 meV per atom in nine of ten, but about one magnetic run in fifty ended in another state."}, "notes": ["A learned potential took the relaxation's first steps, and DFT finished it. No distortion of lower symmetry was looked for, except any that an order of spins or orbitals brings, so the crystal may be unstable against one.", "The values with spin–orbit coupling rest on a further run, with no atom moved. All the others leave it out.", "The hull is built from a list of measured and predicted phases of these elements, in the same method. Most of those were relaxed by a learned potential and then loosely by DFT, which in a few left the potential's cell as it was.", "In our tests the cohesive energies of 22 transition metals missed by 0.4 eV per atom on average, and a compound carries its elements' errors in proportion.", "The formation energy leaves out zero-point energy, which matters with so much hydrogen.", "A label such as H1 counts that element's sites, in the structure's order.", "Our list of phases has no other structure of this formula, so none was compared."], "caution": "Some of these results are doubtful; see the notes after them.", "structure": {"cell": {"a": 5.858, "b": 15.369, "c": 3.647, "beta": 90.78}, "sites": [["Ni", "2a", 0, 0, 0], ["H", "4i", 0.4358, 0, 1.0017], ["H", "8j", 0.0351, 0.3097, 0.086], ["I", "4h", 0, 0.1102, 0.5]], "relaxed_in": "r²SCAN+rVV10", "before_relaxation": {"source": "a calculated one from the Alexandria database", "space_group": "C2/m", "cell": {"a": 6.708, "b": 16.478, "c": 3.667, "beta": 92.73}, "sites": [["Ni", "2a", 0, 0, 0], ["H", "4i", 0.4438, 0, 0.9983], ["H", "8j", 0.0384, 0.3119, 0.078], ["I", "4h", 0, 0.1023, 0.5]]}}, "values": {"formation_energy_eV_per_atom": -0.02, "energy_above_hull_meV_per_atom": 96, "cohesive_energy_eV_per_atom": 2.45, "band_gap_eV": 0.67, "gap_is_direct": false, "least_direct_gap_eV": 0.76, "density_g_per_cm3": 3.22, "volume_Å3_per_atom": 18.24, "magnetic_order": "none", "formation_energy_with_spin_orbit_eV_per_atom": -0.016, "band_gap_with_spin_orbit_eV": 0.66, "least_direct_gap_with_spin_orbit_eV": 0.75, "dimensions_of_bonding": 1, "is_polar": false, "nearest_neighbours_Å": {"H–H": 0.75, "Ni–I": 2.49}, "neighbours": {"Ni": "4 I at 2.49 Å [NiI₄ square, angles 86 to 94°]", "H1": "1 H at 0.75 Å", "H2": "1 H at 0.75 Å", "I": "2 Ni at 2.49 Å (94° apart)"}, "shortest_distances_of_other_pairs_Å": {"Ni–Ni": 3.65}, "lowest_mixture_of_other_formulas": [{"formula": "H2", "space_group": "I4/mmm", "share_of_atoms": 0.667, "formation_energy_eV_per_atom": -0.004, "structure_is_from": "the Materials Project"}, {"formula": "NiI2", "space_group": "R-3m", "share_of_atoms": 0.333, "formation_energy_eV_per_atom": -0.338, "structure_is_from": "the Materials Project"}], "energy_above_that_mixture_meV_per_atom": 96}, "notes_on_the_results": {"notes": ["With a gap as narrow as this crystal's, r²SCAN+rVV10 can put the wrong valley lowest, as it does in Ge.", "Through its 4 I, Ni shares edges with 2 Ni.", "The strongest bonds, judged by their lengths, form chains and separate H₂ groups, and the shortest contact between those is Ni–H at 2.55 Å.", "The formation energy is relative to ferromagnetic fcc Ni, H₂ molecules and solid I₂.", "No lower state came from starting with parallel spins.", "The band gap is indirect, from the zone-boundary point k = (0, 0, 0.5) to a point near k = (0.46, 0, −0.24). The least direct gap lies at a point near k = (0, 1, 0.25). Here k is in the reciprocal axes of the conventional cell.", "At its size, the gap in r²SCAN+rVV10 is typically 20 to 40% too narrow, by our tests, and can be under half the real one."]}, "run_times": {"relaxation_and_ground_state": ["The learned potential PET-OMat, first guess at the structure, which DFT may not use (9 atoms): 9 s on 4 vCPUs (AMD EPYC).", "r²SCAN+rVV10 single point, 5 runs (9 atoms): from 8 s (105 k-points, light settings) to 20 s (256 k-points) on 4 vCPUs, summing to 73 s.", "r²SCAN+rVV10 relaxation, 3 runs (9 atoms): from 7 s (240 k-points, 2 steps) to 14 s (105 k-points, 11 steps) on 16 vCPUs (Intel Xeon), summing to 32 s.", "r²SCAN+rVV10 single point with band energies, 2 runs (9 atoms, 168 k-points): 8 s (bands at 56 k-points) and 9 s (bands at 233 k-points) on 16 vCPUs (Intel Xeon).", "r²SCAN+rVV10 single point with band energies (9 atoms, 168 k-points, bands at 34 k-points): 11 s on 4 vCPUs (Intel Xeon).", "r²SCAN+rVV10+SOC single point with band energies (9 atoms, 105 k-points, bands at 14 k-points): 7 s on 16 vCPUs (AMD EPYC).", "Together these used 21 vCPU-minutes."]}}